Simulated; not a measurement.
{"formula": "Ta2Ni3Ge", "space_group": "P6_3/mmc", "property": "orbital make-up of the electronic states", "method": {"name": "r²SCAN, with Löwdin's projections of the states", "program": "our DFT code", "known_error": "In our tests on 61 crystals, our DFT code and VASP agreed within 0.05 eV on a centre and 1 point on a share nine times in ten, but another choice of orbitals often changes a share by 10 to 60% of itself, and typically moves a centre by 0.1 eV, or by 0.3 for an early metal's d and 0.7 for a metal's p."}, "notes": ["Our DFT code projects the states on free atoms' orbitals, made orthogonal by Löwdin's method, and our own script averages over energy, so counts and shares are approximate.", "A shell's centre is the mean energy of the middle 80% of its filled states, over all its element's atoms, and its marks are the means around their 10% and 90% points. Its count includes its share of the bonds, so a formally empty shell has one too.", "Energies are from the Fermi level, and states are counted down to −12 eV, or −17 for Ta 5d, Ge 4s and Ge 4p. A shell may have gaps between its marks, so its centre is a mean and needn't be a level. Weight in a distant band can pull a mark far out, and the centre too.", "Densities of states are of both spins, and are converged to about 5%, except beside narrow peaks and in dips. Those at the Fermi level are averaged over about 0.1 eV, so beside a steep edge they take in its tail.", "The rest of the states lies in shells that aren't named, such as most elements' outer s, or in no orbital, as between the atoms. Most metals' empty p shells aren't projected on, so their neighbours' counts and shares take in part of that weight.", "These states are calculated without spin–orbit coupling, which would split Ta 5d.", "The remaining notes are on the crystal's structure and ground state.", "r²SCAN can give a metal moments that are too large, or that the real one lacks, and can choose the wrong order."], "structure": {"cell": {"a": 4.871, "c": 7.709}, "sites": [["Ta", "4f", "1/3", "2/3", 0.0633], ["Ni", "6h", 0.8294, 0.6588, 0.25], ["Ge", "2a", 0, 0, 0]], "relaxed_in": "r²SCAN", "starting_structure": "a calculated one from the Materials Project"}, "values": {"filled_shells": {"Ta 5d": {"electrons_per_atom": 4.1, "centre_eV": -2.56, "lower_mark_eV": -5.6, "upper_mark_eV": -0.4}, "Ni 3d": {"electrons_per_atom": 8.8, "centre_eV": -2.51, "lower_mark_eV": -4.2, "upper_mark_eV": -0.9}, "Ge 4s": {"electrons_per_atom": 1.3, "centre_eV": -10.21, "lower_mark_eV": -11.4, "upper_mark_eV": -4.6}, "Ge 4p": {"electrons_per_atom": 3.2, "centre_eV": -4.59, "lower_mark_eV": -7.0, "upper_mark_eV": -1.3}}, "states_at_the_fermi_level_per_eV_per_atom": 0.51, "mean_states_per_eV_per_atom_in_ranges_from_the_fermi_level": {"−1.5 to 0 eV": 1.07, "−0.3 to 0 eV": 0.64, "0 to 0.3 eV": 0.56, "0 to 1.5 eV": 0.6}, "shares_at_the_fermi_level_percent": {"Ta 5d": 48, "Ni 3d": 35, "Ge 4p": 4, "Ge 4s": 1, "the rest": 12}, "states_at_the_fermi_level_per_eV_per_atom_of_its_element": {"Ta 5d": 0.74, "Ni 3d": 0.35, "Ge 4s": 0.022, "Ge 4p": 0.13}}, "ground_state": {"method": "r²SCAN", "program": "our DFT code", "energy_above_hull_meV_per_atom": 27, "magnetic_order": "ferromagnetic"}, "notes_on_the_results": {"notes": ["Within 1.5 eV of the Fermi level the density of states, per eV and atom and averaged over about 0.1 eV, is highest (1.66) at −1.20 eV. Within 1.5 eV of the Fermi level it is lowest (0.28) at +1.20 eV."]}, "run_times": {"this_property": ["Our DFT code, r²SCAN single point with density of states (12 atoms, 405 k-points, 2,304-point k-mesh for the density of states, spin-polarised): 36 s on 16 vCPUs (Intel Xeon)."]}}